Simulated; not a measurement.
{"formula": "YBiCu2O2Se2", "space_group": "P4mm", "property": "infrared spectrum", "method": {"name": "r²SCAN, from the harmonic vibrations at Γ and the Born charges", "program": "dft", "known_error": "In our tests of r²SCAN on 200 measured infrared and Raman lines of 41 crystals, half of the frequencies were within 1.6% and nine in ten within 7%, soft ones worst, but no intensity was compared with a measurement."}, "notes": ["By symmetry, the optical modes are 2B1, seen in Raman spectra alone; and 5A1 + 7E, seen in both Raman and infrared spectra.", "Only a few kinds of bond are examined in naming a mode's motion, so it may also stretch others.", "The lines are at their harmonic, transverse frequencies. Stability away from Γ wasn't calculated. Intensities are areas, averaged over directions and for a mole of the formula as it's written. A relative one has the largest as 100, and is null where symmetry forbids the line. Brackets give the direction of the field that is absorbed. Only the main shares of the kinetic energy are given.", "r²SCAN can greatly overstate the polar distortion of a salt of Pb or Bi, and the frequencies and the static permittivity may then be well off.", "The remaining notes are on the crystal's structure and ground state.", "r²SCAN binds monovalent Cu in oxides too weakly against divalent Cu and the metal, by about 0.1 eV for each Cu atom in our test against measurement. So it makes Cu₂O unstable against CuO and Cu, though the real one is stable.", "The ground state's two gaps alone don't show whether spin–orbit coupling has inverted the bands.", "r²SCAN puts Cu's and Ag's filled d levels too high, so such a compound's gap is typically 0.6 to 1.1 eV too narrow, and can close.", "With spin–orbit coupling a gap in r²SCAN is usually too narrow, unless the bands are inverted, so it needn't be nearer the real one than the gap without."], "caution": "Some of these results are doubtful; see the notes after them.", "values": {"infrared_active_lines": 12, "strongest_line_cm-1": 312, "its_intensity_km_per_mol": 3361, "total_intensity_km_per_mol": 6567, "highest_polar_longitudinal_frequency_cm-1": 533, "lines": [{"frequency_cm-1": 49, "symmetry": "E (⊥ c)", "relative_intensity": 6, "raman_active": true, "kinetic_energy": "Bi 44%, Cu 35%, Se 17%"}, {"frequency_cm-1": 69, "symmetry": "E (⊥ c)", "relative_intensity": 0, "raman_active": true, "kinetic_energy": "Cu 62%, Se 37%"}, {"frequency_cm-1": 88, "symmetry": "A1 (∥ c)", "relative_intensity": 3, "raman_active": true, "kinetic_energy": "Bi 34%, Cu 29%, Se 24%"}, {"frequency_cm-1": 90, "symmetry": "E (⊥ c)", "relative_intensity": 17, "raman_active": true, "kinetic_energy": "Cu 37%, Se 33%"}, {"frequency_cm-1": 99, "symmetry": "B1", "relative_intensity": null, "raman_active": true, "kinetic_energy": "Cu 100%"}, {"frequency_cm-1": 126, "symmetry": "E (⊥ c)", "relative_intensity": 4, "raman_active": true, "kinetic_energy": "Y 54%, Se 26%"}, {"frequency_cm-1": 151, "symmetry": "A1 (∥ c)", "relative_intensity": 9, "raman_active": true, "kinetic_energy": "Se 50%, Cu 47%"}, {"frequency_cm-1": 155, "symmetry": "E (⊥ c)", "relative_intensity": 1, "raman_active": true, "kinetic_energy": "Se 60%, Cu 40%"}, {"frequency_cm-1": 175, "symmetry": "A1 (∥ c)", "relative_intensity": 0, "raman_active": true, "kinetic_energy": "Se 82%"}, {"frequency_cm-1": 208, "symmetry": "A1 (∥ c)", "relative_intensity": 0, "raman_active": true, "kinetic_energy": "Y 60%, Bi 23%, Se 16%"}, {"frequency_cm-1": 312, "symmetry": "E (⊥ c)", "relative_intensity": 100, "raman_active": true, "kinetic_energy": "O 88%", "motion": "stretches Bi–O"}, {"frequency_cm-1": 358, "symmetry": "B1", "relative_intensity": null, "raman_active": true, "kinetic_energy": "O 100%", "motion": "stretches Bi–O and Y–O"}, {"frequency_cm-1": 449, "symmetry": "A1 (∥ c)", "relative_intensity": 53, "raman_active": true, "kinetic_energy": "O 91%", "motion": "stretches Bi–O and Y–O"}, {"frequency_cm-1": 478, "symmetry": "E (⊥ c)", "relative_intensity": 0, "raman_active": true, "kinetic_energy": "O 99%", "motion": "stretches Y–O"}]}, "structure": {"cell": {"a": 3.89, "c": 8.886}, "sites": [["Y", "1a", 0, 0, 0], ["Bi", "1b", 0.5, 0.5, 0.2677], ["Cu", "2c", 0.5, 0, 0.6434], ["O", "2c", 0.5, 0, 0.13], ["Se", "1a", 0, 0, 0.47], ["Se", "1b", 0.5, 0.5, 0.8236]], "relaxed_in": "r²SCAN", "starting_structure": "a calculated one from the Open Quantum Materials Database"}, "ground_state": {"method": "r²SCAN", "program": "dft", "energy_above_hull_meV_per_atom": 60, "magnetic_order": "none"}, "notes_on_the_results": {"notes": ["The Born charges, as means over directions and each element's atoms, are 4.70 for Y, 5.68 for Bi, 1.00 for Cu, −3.56 for O and −2.63 for Se. A line's dipole needn't follow from the mean Born charges, since their principal values run from −4.25 to −2.74 for O.", "Spin–orbit coupling may invert the bands, and these values, which leave it out, could then be far off."]}, "run_times": {"this_property": ["r²SCAN DFPT Γ-point phonons, permittivity and Born charges with their ground state (8 atoms, 192 k-points, 605-point k-mesh for the density and further k-points of its own for the field's response): 79 s on 16 vCPUs (Intel Xeon)."]}}